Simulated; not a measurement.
{"formula": "Ti2AuZn", "space_group": "P4/mmm", "property": "magnetic moments under pressure", "method": {"name": "r²SCAN, from cells of slightly less and more volume with the shape and atoms relaxed, at 0 K", "program": "dft", "known_error": "In our tests of r²SCAN on three strongly magnetic metals, the net moment's fall with pressure was within 12% of the measured one in two of them, but three times too small in YFe₂, and in 29 crystals whose d ln m/d ln V was 1 or more, another meta-GGA found no magnetic order in half, and typically differed by a factor of two in the rest."}, "notes": ["The values leave out spin–orbit coupling.", "The remaining notes are on the crystal's structure and ground state.", "r²SCAN can give a metal moments that are too large, or that the real one lacks, and can choose the wrong order."], "structure": {"cell": {"a": 4.012, "c": 4}, "sites": [["Ti", "2e", 0, 0.5, 0.5], ["Au", "1a", 0, 0, 0], ["Zn", "1c", 0.5, 0.5, 0]], "relaxed_in": "r²SCAN", "starting_structure": "a calculated one from the Alexandria database"}, "values": {"log_moment_slope_with_log_volume": 0.87, "hydrostatic_bulk_modulus_GPa": 134}, "ground_state": {"method": "r²SCAN", "program": "dft", "energy_above_hull_meV_per_atom": 4, "magnetic_order": "antiferromagnetic"}, "notes_on_the_results": {"notes": ["With 2% less and more volume (steps of 0.02 in ln V), and the shape and atoms relaxed, in the same magnetic order, the pressure changes by +2.79 and −2.55 GPa, which is a bulk modulus of 134 GPa. Each 1% of volume changes a by 0.38% and c by 0.24%.", "The integral of the spin density's size, which is 0.49 μB per atom, changes by −1.69% when squeezed and by +1.80% when stretched, so d ln m/d ln V is 0.87."]}, "run_times": {"this_property": ["r²SCAN relaxation in a fixed cell, 5 runs (8 atoms, 648 k-points, spin-polarised, 1 step): 10 to 18 s each on 16 vCPUs, summing to 72 s."]}}